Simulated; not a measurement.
{"formula": "HfSn2", "space_group": "Fddd", "property": "plasma frequency and Fermi velocity", "method": {"name": "r²SCAN", "program": "The DFT code and BoltzTraP2 26.3.1", "known_error": "In our tests on 28 metals, its plasma frequencies missed the measured ones by 13% in the median and were mostly too high, most of all in the magnets Fe and FeSn, at 1.7 and 2.6 times the measured."}, "notes": ["BoltzTraP2 interpolated the bands from 280 irreducible k-points. The sums over the Fermi surface are at 300 K, without spin–orbit coupling. The plasma frequency is Drude's, unscreened. All electrons are taken to have one mean free path λ, which isn't calculated. Correlations that make electrons heavier are left out."], "values": {"plasma_frequency_eV": 5.19, "rms_fermi_velocity_1e5_m_per_s": 8.27, "resistivity_times_mean_free_path_1e-16_ohm_m2": 16.1, "lowest_plasma_frequency_eV": 5.02, "highest_plasma_frequency_eV": 5.38, "resistivity_times_mean_free_path_along_best_axis_1e-16_ohm_m2": 14.4, "resistivity_times_mean_free_path_along_worst_axis_1e-16_ohm_m2": 17.1}, "structure": {"origin_choice": 2, "cell": {"a": 5.669, "b": 9.582, "c": 9.874}, "sites": [["Hf", "8a", 0.125, 0.125, 0.125], ["Sn", "16f", 0.125, 0.4554, 0.125]], "relaxed_in": "r²SCAN", "starting_structure": "a calculated one from the Alexandria database"}, "ground_state": {"method": "r²SCAN", "program": "dft", "energy_above_hull_meV_per_atom": 5, "magnetic_order": "none"}, "notes_on_the_results": {"notes": ["The plasma frequency is 5.38 eV along a, 5.16 along c and 5.02 along b, with a root mean square of 5.19. On their own k-mesh, these sums have 0.34 states per eV and atom at the Fermi level.", "The resistivity times λ is 14.4 × 10⁻¹⁶ Ω m² along a, 17.0 along b and 17.1 along c, with a harmonic mean of 16.1.", "The remaining notes are on the crystal's structure and ground state.", "The crystal lies 5 meV per atom above another structure of this formula, one from the Materials Project in space group P6_222."]}, "run_times": {"this_property": ["r²SCAN single point with band energies (6 atoms, 7×7×7 k-mesh, bands at 106 k-points): 15 s on 4 vCPUs (AMD EPYC).", "r²SCAN single point with band energies, 2 runs (6 atoms, 7×7×7 k-mesh): 11 s (bands at 280 k-points) and 14 s (bands at 320 k-points) on 16 vCPUs (AMD EPYC).", "BoltzTraP2, band interpolation and Boltzmann transport, 2 runs (6 atoms, 5 bands): 8 s (280 irreducible k-points) and 9 s (106 irreducible k-points) on 4 vCPUs (AMD EPYC).", "Together these used 8.8 vCPU-minutes."]}}